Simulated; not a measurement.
{"material": "amorphous Ta₂O₅", "defect": "La in place of Ta", "method": "These results are calculated by density functional theory, in the hybrid HSE06 unless a key names another functional. The film is modelled by 6 periodic cells, with no surface, which were chosen from 8 for a low energy and a wide gap. First the learned potential PET-MAD-S 1.6 quenched them from the melt at about 70 K/ps, with springs to keep hot anions from pairing. r²SCAN then aged each by keeping whichever of over 100 local disturbances lowered it, and r²SCAN+rVV10 relaxed it to zero stress. Plain r²SCAN then relaxed its atoms once more. Each site is a random Ta atom of a cell. The film only relaxes about the defect, and isn't melted or annealed with it, so an impurity that was there during growth may be bonded otherwise. Our plane-wave PAW DFT code relaxed each charge at fixed volume and spin, first in r²SCAN (500 eV) from distorted starts and from the neighbouring charges' structures, and then in HSE06 (450 eV) from the best of those, at Γ. Spin–orbit coupling and zero-point motion are left out. Charged cells have Kumagai and Oba's correction, and vertical levels that of Gake et al., both in our own code, with the film's dielectric constants from perturbation theory in r²SCAN, at Γ in one to three of its cells.", "known_error": "In our tests, mostly on vacancies, H and main-group guests in oxides and nitrides, a site's thermodynamic level in HSE06 moved by 0.05 eV in VASP at the same structures (root mean square), by 0.2 in a cell four times as large, and by 0.2 with 60% more starts, which moved a mean of six sites by 0.1. Most hardly moved, and a few by 1 eV or more. Those starts moved HSE06's vertical levels by 0.4 eV, and formation energies in both HSE06 and r²SCAN by 0.2, apart from two sites in Si₃N₄. Where we compared them, HSE06's gaps of such cells lay from about 1.5 eV under measured ones (SiO₂ and AlN) to about 1 over (Nb₂O₅), so whether a level near an edge is in a real film's gap isn't settled.", "check_against_measurements": "In HSE06, eleven vertical levels in amorphous oxides were 0.9 eV from measured absorption, photoemission and detrapping energies (root mean square), which misses our bar of 0.6, though an absorption also has the attraction that these leave out. The error in a change was 1.2 eV, against 2.1 for predicting none. HSE06's thermodynamic levels in two silicate glasses failed against redox potentials in melts: under 80% of pairs were in order, and changes were worse than predicting none. A melt compensates each charge and these cells don't, and the errors follow the defect's charge, by about 1 eV for each unit.", "definitions": "A level is the Fermi level at which two relaxed charges are equal in energy, whatever barrier lies between them. A vertical level keeps the atoms of its first charge, and has no attraction between electron and hole. Each method's edges are its own highest filled and lowest empty levels of the same cell with nothing added. They can be tail states, and they and the film's own traps can lie on the miscoordinated atoms that a fast quench leaves. U is the level at which a charge gains an electron less that at which it loses one. It is given only at sites where every carrier is on or beside the defect, and the spin on the La changes in both steps with no bond between anions made or broken, so its mean needn't be the difference of the mean levels. A carrier counts as spread if under about half of it lies in a sphere of 15 atoms' volume. So small a cell can't hold a shallow, hydrogen-like state. A state with no unpaired electron is spin-restricted. Each method has its own state of each charge, which is the lowest that it found, except that one with a spread carrier has to be 0.7 eV lower to count, and one with a carrier trapped elsewhere 0.5 eV. Charges that weren't tried can be lower, as the film itself can trap further carriers. A bond is any contact within 0.45 Å of the covalent radii's sum that no third atom bridges at over 80°. Formation energies have the Fermi level at the method's own valence edge, and exchange atoms with double hcp La and bcc Ta. They leave out what the glass itself gained, where undoing the defect shows a gain. If the La held all the change, its formal valence would be the charge plus 5. An atom's spin or share is that in its Voronoi cell.", "charges_tried": ["0", "−1", "−2"], "site": "6 of 6", "place_angstrom": [6.67, 10.31, 7.66], "bonds_of_the_Ta_that_was_there_in_r2scan": "O at 1.88, O at 1.89, O at 1.92, O at 1.97, O at 2.12, O at 2.13 Å", "the_host_cells_atoms_by_number_of_bonds_in_r2scan": {"O": {"2": 54, "3": 21}, "Ta": {"4": 1, "5": 9, "6": 18, "7": 2}}, "structure_before_relaxing_made_from_the_r2scan_host": {"lattice_angstrom": [[11.771, -0.259, -0.158], [-0.258, 11.714, 0.072], [-0.147, 0.063, 10.835]], "positions_angstrom": {"O1": [6.88, 5.65, 2.78], "O2": [3.8, 0.93, 8.19], "O3": [10.75, 1.14, 3.87], "O4": [6.19, 8.53, 7.12], "O5": [8.62, 11.17, 3.33], "O6": [0.07, 5.25, 7.31], "O7": [11.25, 5.93, 4.68], "O8": [5.7, 2.17, 9.89], "O9": [7.59, 6.25, 7.73], "O10": [4.79, 5.9, 7.98], "O11": [0.36, 3.97, 9.86], "O12": [8.88, 4.71, 0.42], "O13": [8.34, 9.63, 6.53], "O14": [4.68, 4.22, 3.54], "O15": [10.03, 8.7, 3.91], "O16": [6.92, 3.32, 1.42], "O17": [3.72, 3.0, 0.75], "O18": [0.02, 7.33, 10.18], "O19": [7.99, 8.76, 2.0], "O20": [2.47, 4.02, 6.28], "O21": [2.38, 10.32, 9.46], "O22": [5.54, 10.63, 3.24], "O23": [1.29, 1.76, 7.26], "O24": [2.24, 11.01, 6.67], "O25": [1.93, 5.25, 3.95], "O26": [4.18, 1.75, 5.39], "O27": [5.2, 10.63, 8.81], "O28": [0.22, 9.36, 5.98], "O29": [8.71, 3.28, 3.51], "O30": [5.91, 9.42, 0.52], "O31": [2.63, 3.12, 8.89], "O32": [11.24, 0.87, 9.79], "O33": [4.19, 6.58, 5.5], "O34": [7.0, 7.18, 4.82], "O35": [10.67, 11.43, 1.7], "O36": [6.95, 1.12, 4.34], "O37": [3.32, 9.97, 1.47], "O38": [2.08, 2.46, 3.25], "O39": [4.24, 0.28, 0.14], "O40": [1.94, 1.11, 10.06], "O41": [7.75, 3.27, 7.35], "O42": [1.88, 0.48, 1.67], "O43": [-0.07, 3.37, 5.35], "O44": [5.27, 11.01, 6.23], "O45": [9.28, 1.61, 5.73], "O46": [8.77, 1.92, 9.84], "O47": [9.37, 9.86, 0.3], "O48": [9.12, 7.62, 10.1], "O49": [10.74, 8.2, 1.55], "O50": [4.25, 6.86, 3.08], "O51": [7.81, 0.35, 7.66], "O52": [9.7, 5.87, 2.59], "O53": [6.9, 6.97, 10.6], "O54": [10.74, 9.3, 8.57], "O55": [1.86, 6.74, 6.01], "O56": [1.03, 7.52, 3.08], "O57": [8.87, 1.57, 1.63], "O58": [0.51, 10.06, 0.28], "O59": [6.21, 4.84, 5.71], "O60": [0.43, 10.75, 3.52], "O61": [9.99, 5.4, 8.98], "O62": [2.64, 8.86, 4.65], "O63": [4.86, 3.24, 7.58], "O64": [4.79, 1.31, 2.74], "O65": [1.16, 0.84, 4.98], "O66": [9.68, 7.58, 6.49], "O67": [11.65, 2.16, 1.5], "O68": [6.76, 0.35, 0.83], "O69": [10.55, 11.29, 6.5], "O70": [6.91, 4.48, 9.39], "O71": [3.49, 8.67, 7.61], "O72": [2.02, 6.32, 8.67], "O73": [3.15, 11.3, 4.21], "O74": [10.78, 2.15, 7.67], "O75": [7.52, 9.66, 9.23], "Ta76": [7.51, 8.73, 10.9], "Ta77": [8.28, 4.61, 2.24], "Ta78": [7.33, 2.0, 0.21], "Ta79": [5.55, 5.86, 4.2], "Ta80": [9.51, 9.79, 2.37], "Ta81": [8.82, 1.89, 7.7], "Ta82": [0.74, 2.27, 9.05], "Ta83": [7.74, 7.66, 6.42], "Ta84": [3.79, 2.84, 2.63], "Ta85": [1.61, 10.39, 4.97], "Ta86": [8.26, 5.8, 9.72], "Ta87": [5.14, 0.19, 4.53], "Ta88": [2.67, 7.04, 4.08], "Ta89": [10.46, 1.18, 0.57], "Ta90": [0.7, 1.01, 3.05], "Ta91": [11.39, 1.3, 5.82], "Ta92": [3.27, 2.45, 6.86], "Ta93": [0.82, 4.99, 5.5], "Ta94": [3.26, 6.86, 7.36], "Ta95": [0.15, 5.69, 9.08], "Ta96": [8.71, 1.35, 3.82], "Ta97": [3.45, 10.6, 8.03], "Ta98": [10.39, 9.36, 6.75], "Ta99": [3.81, 2.0, 9.96], "Ta100": [5.1, 10.8, 1.44], "Ta101": [10.8, 8.6, 10.43], "Ta102": [10.94, 7.14, 3.25], "Ta103": [6.14, 4.61, 7.6], "Ta104": [2.13, 10.98, 0.42], "La105": [6.67, 10.31, 7.66]}}, "gap_in_hse06_ev": 4.88, "gap_in_r2scan_ev": 3.79, "levels": [{"charges": "0/−1", "above_valence_edge_in_hse06_ev": 2.98, "below_conduction_edge_in_hse06_ev": 1.9, "above_valence_edge_in_r2scan_ev": 2.03, "notes_on_hse06": ["Here the spin changes on the atoms beside the La, and hardly on the La itself."]}, {"charges": "−1/−2", "above_valence_edge_in_hse06_ev": 1.79, "below_conduction_edge_in_hse06_ev": 3.09, "above_valence_edge_in_r2scan_ev": 1.08, "notes_on_hse06": ["Here the spin changes on the atoms beside the La, and hardly on the La itself."]}, {"charges": "0/−2", "above_valence_edge_in_hse06_ev": 2.39, "below_conduction_edge_in_hse06_ev": 2.49, "above_valence_edge_in_r2scan_ev": 1.55}], "vertical_levels": [{"from_charge": "−1", "to_charge": "−2", "above_valence_edge_in_hse06_ev": 3.52, "below_conduction_edge_in_hse06_ev": 1.35}, {"from_charge": "−2", "to_charge": "−1", "above_valence_edge_in_hse06_ev": 0.5, "below_conduction_edge_in_hse06_ev": 4.38}], "states_in_hse06": [{"charge": "0", "unpaired_electrons": 0, "carriers": "on or beside the defect", "lowest_of_the_charges_tried_at_fermi_levels": "below 2.39 eV", "formation_energy_in_r2scan_ev": 2.06, "bonds_of_the_added_La": "O at 2.26, O at 2.30, O at 2.37, O at 2.45, O at 2.46, O at 2.53, O at 2.70, O at 2.81 Å", "new_bonds_between_anions": ["O4–O27 at 1.43 Å"], "other_minima": [{"uncorrected_energy_over_this_in_hse06_ev": 0.43, "unpaired_electrons": 0}], "unpaired_electrons_tried_in_either_method": [0, 2], "starts": {"HSE06": 2, "r²SCAN": 20}, "largest_force_ev_per_angstrom": 0.043, "relaxed_positions_of_atoms_that_moved_over_0.15_angstrom": {"O1": [7.18, 5.83, 3.11], "O2": [3.93, 0.87, 7.78], "O4": [6.02, 9.1, 6.82], "O5": [8.65, 11.0, 3.8], "O6": [-0.07, 5.24, 7.27], "O7": [11.34, 5.67, 4.5], "O8": [5.18, 2.99, 10.34], "O9": [7.51, 6.28, 8.05], "O11": [0.33, 3.83, 9.78], "O12": [8.63, 4.49, 0.44], "O13": [8.73, 9.59, 6.33], "O14": [4.77, 4.53, 3.69], "O15": [10.03, 8.19, 3.95], "O16": [6.92, 3.38, 1.73], "O17": [3.15, 3.59, 1.25], "O18": [0.28, 6.9, 10.53], "O19": [8.48, 9.09, 1.66], "O20": [2.45, 4.19, 6.6], "O21": [3.04, 10.62, 9.36], "O22": [5.52, 11.2, 2.87], "O24": [2.2, 10.7, 6.58], "O25": [2.2, 4.96, 4.04], "O26": [3.73, 2.19, 5.14], "O27": [5.63, 10.02, 7.83], "O28": [0.22, 9.17, 5.93], "O29": [8.86, 3.32, 3.63], "O30": [6.26, 9.83, 0.14], "O32": [11.14, 0.71, 9.69], "O34": [6.94, 7.37, 5.34], "O35": [10.45, 11.09, 1.62], "O37": [3.74, 10.11, 1.14], "O38": [1.66, 2.38, 3.15], "O39": [4.19, 0.71, 0.34], "O40": [1.89, 1.16, 10.21], "O41": [7.89, 3.52, 7.32], "O42": [1.73, 0.05, 1.69], "O43": [0.09, 3.22, 5.45], "O44": [4.76, 11.43, 5.84], "O45": [9.25, 1.39, 5.85], "O46": [8.77, 2.14, 9.89], "O47": [8.9, 10.74, -0.36], "O48": [9.4, 7.72, 10.33], "O49": [11.03, 8.31, 1.6], "O50": [4.39, 7.07, 3.19], "O51": [7.65, 0.73, 7.92], "O52": [9.92, 5.7, 2.22], "O53": [7.13, 7.15, 10.75], "O54": [11.11, 9.01, 8.72], "O56": [1.19, 7.1, 2.91], "O57": [8.78, 1.31, 1.76], "O58": [1.03, 9.71, 0.06], "O60": [-0.08, 10.57, 3.65], "O61": [10.01, 5.49, 9.17], "O62": [2.47, 8.88, 4.37], "O64": [4.5, 1.95, 2.77], "O65": [1.03, 0.63, 4.94], "O66": [9.67, 7.49, 6.94], "O67": [11.35, 1.67, 1.26], "O68": [6.72, 0.93, 0.27], "O69": [10.77, 11.17, 6.75], "O73": [2.92, 11.36, 3.95], "O75": [7.74, 8.85, 8.7], "Ta76": [7.78, 9.07, 10.56], "Ta77": [8.33, 4.6, 2.4], "Ta78": [7.2, 2.78, 0.01], "Ta79": [5.69, 6.13, 4.37], "Ta80": [9.74, 9.76, 2.84], "Ta81": [8.83, 2.06, 7.75], "Ta82": [0.67, 2.12, 9.03], "Ta83": [7.8, 7.94, 6.94], "Ta84": [3.34, 3.37, 3.21], "Ta85": [1.42, 10.39, 4.89], "Ta86": [8.26, 5.94, 9.88], "Ta87": [4.73, 0.56, 4.11], "Ta89": [9.97, 0.65, 0.23], "Ta90": [0.48, 0.94, 2.77], "Ta91": [11.36, 1.14, 5.81], "Ta92": [3.33, 2.51, 7.0], "Ta93": [0.88, 4.87, 5.6], "Ta96": [8.7, 1.36, 3.65], "Ta97": [3.73, 10.66, 7.64], "Ta98": [10.6, 9.21, 6.94], "Ta99": [3.44, 2.54, 10.65], "Ta100": [5.36, 11.2, 1.04], "Ta101": [11.24, 8.25, 10.55], "Ta102": [11.08, 6.87, 3.09], "Ta104": [2.35, 10.98, 0.26], "La105": [7.1, 11.19, 6.14]}}, {"charge": "−1", "unpaired_electrons": 1, "carriers": "on or beside the defect", "formation_energy_in_r2scan_ev": 4.09, "correction_included_in_hse06_ev": 0.05, "bonds_of_the_added_La": "O at 2.34, O at 2.35, O at 2.38, O at 2.48, O at 2.52, O at 2.58, O at 2.79, O at 2.81 Å", "atoms_with_most_spin": [{"atom": "O75", "spin": 0.75, "from_the_added_atom_angstrom": 2.5, "bonds": "Ta at 2.01, La at 2.52 Å"}, {"atom": "O47", "spin": 0.2, "from_the_added_atom_angstrom": 3.9, "bonds": "Ta at 1.94, Ta at 2.00 Å"}], "other_minima": [{"uncorrected_energy_over_this_in_hse06_ev": 0.4, "unpaired_electrons": 1}], "unpaired_electrons_tried_in_either_method": [1], "starts": {"HSE06": 3, "r²SCAN": 16}, "largest_force_ev_per_angstrom": 0.011, "relaxed_positions_of_atoms_that_moved_over_0.15_angstrom": {"O1": [6.97, 5.53, 2.85], "O2": [3.74, 0.93, 7.95], "O3": [10.5, 1.08, 4.12], "O4": [6.48, 8.81, 7.07], "O5": [8.68, 10.82, 3.74], "O7": [11.37, 5.76, 4.68], "O8": [5.11, 2.96, 10.14], "O12": [8.48, 5.43, 0.49], "O13": [8.73, 9.62, 6.13], "O14": [4.67, 4.44, 3.69], "O15": [9.94, 8.05, 3.94], "O16": [7.4, 3.22, 1.04], "O17": [3.18, 3.45, 1.35], "O18": [0.39, 6.97, 10.57], "O19": [8.54, 9.08, 1.57], "O20": [2.44, 4.14, 6.63], "O21": [2.56, 10.59, 9.44], "O22": [5.45, 11.1, 2.94], "O24": [2.14, 10.7, 6.65], "O25": [2.15, 4.91, 4.1], "O26": [3.76, 2.07, 5.25], "O27": [5.34, 10.73, 8.66], "O28": [0.06, 9.28, 6.03], "O29": [8.53, 3.07, 3.48], "O30": [6.24, 9.69, 0.41], "O31": [2.62, 3.14, 9.06], "O34": [7.0, 7.36, 4.74], "O35": [10.51, 11.08, 1.64], "O36": [6.88, 0.88, 4.58], "O37": [3.61, 10.05, 1.16], "O38": [1.59, 2.36, 3.33], "O39": [4.14, 0.68, 0.41], "O40": [1.85, 1.23, 10.32], "O41": [8.17, 3.85, 6.98], "O42": [1.7, 0.19, 1.86], "O43": [-0.05, 3.24, 5.52], "O44": [4.76, 11.27, 6.1], "O45": [9.09, 1.32, 6.19], "O46": [8.96, 2.22, 9.98], "O47": [8.82, 10.94, -0.29], "O48": [9.37, 7.89, 10.27], "O49": [10.94, 8.13, 1.65], "O51": [7.24, 1.57, 8.35], "O52": [10.01, 5.3, 2.43], "O53": [7.01, 7.55, 10.0], "O54": [11.25, 9.03, 8.81], "O56": [1.12, 6.98, 2.89], "O57": [8.64, 0.99, 1.86], "O58": [0.81, 9.82, 0.41], "O59": [6.25, 5.01, 5.65], "O60": [-0.12, 10.56, 3.71], "O61": [10.08, 5.62, 9.14], "O62": [2.32, 8.79, 4.4], "O63": [5.08, 3.27, 7.43], "O64": [4.53, 1.8, 2.94], "O65": [0.91, 0.61, 5.03], "O66": [9.66, 7.59, 7.09], "O67": [11.22, 1.76, 1.54], "O68": [6.62, 0.72, 0.17], "O69": [10.67, 11.27, 6.99], "O70": [7.19, 4.4, 9.27], "O73": [2.96, 11.28, 4.13], "O74": [10.8, 2.28, 7.78], "O75": [8.28, 9.85, 8.75], "Ta76": [7.81, 9.2, 10.6], "Ta77": [8.27, 4.47, 2.19], "Ta78": [7.09, 2.34, -0.57], "Ta79": [5.61, 6.08, 4.18], "Ta80": [9.82, 9.67, 2.85], "Ta81": [8.85, 2.39, 7.73], "Ta83": [7.82, 7.89, 6.35], "Ta84": [3.32, 3.18, 3.31], "Ta85": [1.44, 10.37, 5.02], "Ta86": [8.28, 6.15, 9.62], "Ta87": [4.83, 0.43, 4.33], "Ta89": [10.02, 0.76, 0.37], "Ta90": [0.38, 0.9, 2.96], "Ta91": [11.3, 1.15, 5.98], "Ta92": [3.39, 2.54, 7.09], "Ta93": [0.87, 4.83, 5.66], "Ta96": [8.57, 1.14, 3.7], "Ta97": [3.68, 10.68, 7.93], "Ta98": [10.5, 9.29, 7.08], "Ta99": [3.41, 2.49, 10.68], "Ta100": [5.24, 11.06, 1.13], "Ta101": [11.24, 8.26, 10.59], "Ta102": [11.02, 6.7, 3.11], "Ta103": [6.29, 4.78, 7.48], "La105": [6.95, 11.12, 7.02]}}, {"charge": "−2", "unpaired_electrons": 0, "lowest_of_the_charges_tried_at_fermi_levels": "above 2.39 eV", "formation_energy_in_r2scan_ev": 5.17, "correction_included_in_hse06_ev": 0.19, "bonds_of_the_added_La": "O at 2.33, O at 2.35, O at 2.41, O at 2.42, O at 2.57, O at 2.62, O at 2.84, O at 2.85 Å", "unpaired_electrons_tried_in_either_method": [0], "starts": {"HSE06": 2, "r²SCAN": 10}, "largest_force_ev_per_angstrom": 0.015, "relaxed_positions_of_atoms_that_moved_over_0.15_angstrom": {"O2": [3.79, 0.92, 7.96], "O3": [10.52, 1.07, 4.13], "O4": [6.36, 8.82, 6.92], "O5": [8.68, 10.85, 3.67], "O7": [11.38, 5.76, 4.68], "O8": [5.12, 2.97, 10.13], "O9": [7.5, 6.4, 7.68], "O12": [8.48, 5.45, 0.49], "O13": [8.66, 9.61, 6.03], "O14": [4.67, 4.42, 3.71], "O15": [9.92, 8.05, 3.89], "O16": [7.39, 3.25, 1.04], "O17": [3.2, 3.4, 1.36], "O18": [0.42, 6.92, 10.59], "O19": [8.66, 9.17, 1.41], "O20": [2.44, 4.11, 6.62], "O21": [2.61, 10.59, 9.44], "O22": [5.48, 11.05, 2.93], "O24": [2.19, 10.67, 6.67], "O25": [2.15, 4.91, 4.1], "O26": [3.77, 2.04, 5.25], "O27": [5.4, 10.7, 8.67], "O28": [-0.05, 9.41, 6.11], "O29": [8.51, 3.11, 3.51], "O30": [6.37, 9.76, 0.33], "O31": [2.63, 3.13, 9.06], "O34": [7.0, 7.35, 4.68], "O35": [10.56, 11.12, 1.62], "O36": [6.91, 0.86, 4.57], "O37": [3.69, 10.03, 1.12], "O38": [1.63, 2.33, 3.37], "O39": [4.19, 0.67, 0.4], "O40": [1.88, 1.21, 10.31], "O41": [8.18, 3.89, 7.01], "O42": [1.75, 0.18, 1.85], "O43": [-0.05, 3.24, 5.5], "O44": [4.8, 11.25, 6.11], "O45": [9.09, 1.38, 6.15], "O46": [8.98, 2.32, 9.96], "O47": [8.75, 11.13, -0.26], "O48": [9.42, 7.87, 10.25], "O49": [10.99, 8.12, 1.64], "O51": [7.27, 1.59, 8.35], "O52": [10.0, 5.31, 2.44], "O53": [7.05, 7.6, 9.99], "O54": [11.27, 9.01, 8.84], "O56": [1.12, 6.96, 2.87], "O57": [8.68, 1.09, 1.88], "O58": [0.91, 9.77, 0.41], "O59": [6.26, 5.03, 5.65], "O60": [-0.12, 10.55, 3.67], "O61": [10.08, 5.62, 9.12], "O62": [2.24, 8.77, 4.43], "O63": [5.09, 3.29, 7.42], "O64": [4.55, 1.76, 2.94], "O65": [0.91, 0.57, 5.06], "O66": [9.64, 7.59, 7.01], "O67": [11.29, 1.79, 1.58], "O68": [6.64, 0.77, 0.19], "O69": [10.57, 11.32, 7.01], "O70": [7.17, 4.45, 9.29], "O73": [2.96, 11.23, 4.16], "O74": [10.82, 2.3, 7.77], "O75": [8.52, 9.69, 8.59], "Ta76": [7.95, 9.29, 10.37], "Ta78": [7.11, 2.37, -0.59], "Ta79": [5.58, 6.07, 4.18], "Ta80": [9.82, 9.69, 2.79], "Ta81": [8.87, 2.41, 7.73], "Ta83": [7.76, 7.9, 6.31], "Ta84": [3.35, 3.13, 3.33], "Ta85": [1.35, 10.33, 5.09], "Ta86": [8.27, 6.19, 9.63], "Ta87": [4.83, 0.35, 4.32], "Ta89": [10.0, 0.81, 0.38], "Ta90": [0.4, 0.87, 2.94], "Ta91": [11.3, 1.15, 5.99], "Ta92": [3.41, 2.53, 7.09], "Ta93": [0.88, 4.81, 5.65], "Ta96": [8.59, 1.16, 3.73], "Ta97": [3.73, 10.67, 7.93], "Ta98": [10.32, 9.32, 7.2], "Ta99": [3.43, 2.47, 10.68], "Ta100": [5.33, 11.04, 1.1], "Ta101": [11.3, 8.23, 10.6], "Ta102": [11.01, 6.71, 3.11], "Ta103": [6.29, 4.8, 7.49], "Ta104": [2.27, 11.01, 0.38], "La105": [7.01, 11.07, 7.04]}}]}